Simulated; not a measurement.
{"series": "Capture at the (0/-1) level of Be on a group-IV site, in several hosts", "what_changes": "the host", "about": "These values are gathered from the members' own records, and the series may have further members that aren't given here. A pair of members is compared in the methods that have both. The methods disagree on it if two put it in opposite orders, each by more than any stated margin, and it's otherwise too close to tell if one is within that margin. Signs are counted likewise. A percentage is null where the mean size is within the margin. Agreement between methods doesn't show that they're right.", "quantities": [{"quantity": "the level above the valence band, in eV", "methods_and_checks": ["DFT, in supercells of 120 to 224 sites, with the screened hybrid HSE06, r²SCAN with 1/ε∞ of exact exchange (DD-r²SCAN), the middle-range hybrid HISS and plain r²SCAN. Each has its own band edges and its own curves, along the line between the two charges' minima. A small v is a vacancy. HSE06's levels passed their lab check, missing 55 measured ones, mostly in Si, Ge and GaN, by 0.13 eV on average (10% of the gap), while HISS's and r²SCAN's failed it. HSE06's differences within a host missed by 0.14 eV, nearly their own mean size, its only three in oxides were about 0.4 eV too shallow, and no gate oxide or silicon nitride was checked."], "members": [{"member": "Be_Si in silicon", "note": "Its own record has further notes.", "HSE06": 0.08, "DD-r²SCAN": 0.12}, {"member": "Be_Si in 3C-SiC", "note": "Its own record has further notes.", "DD-r²SCAN": 0.59, "HISS": 0.66, "r²SCAN": 0.23}, {"member": "Be_C in 4H-SiC", "note": "It lies on the quasi-cubic site of C. Its own record has further notes."}, {"member": "Be_Si in 4H-SiC", "note": "It lies on the hexagonal site of Si. Its own record has further notes.", "HSE06": 0.35, "DD-r²SCAN": 0.49, "HISS": 0.56, "r²SCAN": 0.16}, {"member": "Be_C in diamond", "note": "Its own record has further notes.", "HSE06": 1.05, "DD-r²SCAN": 1.17, "HISS": 1.25, "r²SCAN": 0.73}]}, {"quantity": "the mean of the two charges' relaxation energies, in eV", "methods_and_checks": ["DFT, in supercells of 120 to 224 sites, with the screened hybrid HSE06, r²SCAN with 1/ε∞ of exact exchange (DD-r²SCAN), the middle-range hybrid HISS and plain r²SCAN. Each has its own band edges and its own curves, along the line between the two charges' minima. A small v is a vacancy. These missed their lab check: 20 in HSE06, mostly in GaN, were too large by 0.17 eV on average (53% of their mean), as an offset and not a factor, though changes within a host were good to 28%."], "members": [{"member": "Be_Si in silicon", "note": "Its own record has further notes.", "HSE06": 0.02, "DD-r²SCAN": 0.02}, {"member": "Be_Si in 3C-SiC", "note": "Its own record has further notes. HSE06's, DD-r²SCAN's and r²SCAN's rest on an extended curve.", "HSE06": 0.41, "DD-r²SCAN": 0.47, "HISS": 0.65, "r²SCAN": 0.26}, {"member": "Be_C in 4H-SiC", "note": "It lies on the quasi-cubic site of C. Its own record has further notes.", "HSE06": 0.43, "DD-r²SCAN": 0.45, "HISS": 0.48, "r²SCAN": 0.41}, {"member": "Be_Si in 4H-SiC", "note": "It lies on the hexagonal site of Si. Its own record has further notes. HSE06's, DD-r²SCAN's, HISS's and r²SCAN's rest on an extended curve.", "HSE06": 0.39, "HISS": 0.65, "r²SCAN": 0.19}, {"member": "Be_C in diamond", "note": "Its own record has further notes.", "HSE06": 0.25, "DD-r²SCAN": 0.27, "HISS": 0.36, "r²SCAN": 0.16}]}, {"quantity": "the classical barrier to capturing an electron, in eV, where the level is in the gap and the curves give one under 2.5", "methods_and_checks": ["DFT, in supercells of 120 to 224 sites, with the screened hybrid HSE06, r²SCAN with 1/ε∞ of exact exchange (DD-r²SCAN), the middle-range hybrid HISS and plain r²SCAN. Each has its own band edges and its own curves, along the line between the two charges' minima. A small v is a vacancy. These missed their lab check: half of 16 in HSE06 were 0.12 to 2.3 eV where the measured activation energy is under 0.09, so a high one doesn't show that the real capture is slow."], "members": [{"member": "Be_Si in silicon", "note": "Its own record has further notes. HSE06's is over 2.5."}, {"member": "Be_Si in 3C-SiC", "note": "Its own record has further notes. HSE06's is 0.7 to over 2.5, by where the extension begins. HISS's rests on an extended curve. In HSE06 the range of the electron's barrier includes an extension from a point at which two orbitals seem to mix, which tends to be too high."}, {"member": "Be_C in 4H-SiC", "note": "It lies on the quasi-cubic site of C. Its own record has further notes. HSE06's, DD-r²SCAN's, HISS's and r²SCAN's rest on an extended curve."}, {"member": "Be_Si in 4H-SiC", "note": "It lies on the hexagonal site of Si. Its own record has further notes. HSE06's is over 2.5."}, {"member": "Be_C in diamond", "note": "Its own record has further notes. HSE06's is over 2.5."}]}, {"quantity": "the classical barrier to capturing a hole, in eV, where the level is in the gap and the curves give one under 2.5", "methods_and_checks": ["DFT, in supercells of 120 to 224 sites, with the screened hybrid HSE06, r²SCAN with 1/ε∞ of exact exchange (DD-r²SCAN), the middle-range hybrid HISS and plain r²SCAN. Each has its own band edges and its own curves, along the line between the two charges' minima. A small v is a vacancy. These missed their lab check: half of 16 in HSE06 were 0.12 to 2.3 eV where the measured activation energy is under 0.09, so a high one doesn't show that the real capture is slow."], "members": [{"member": "Be_Si in silicon", "note": "Its own record has further notes. HSE06's is not found, as the level stops moving."}, {"member": "Be_Si in 3C-SiC", "note": "Its own record has further notes. HSE06's, DD-r²SCAN's, HISS's and r²SCAN's rest on an extended curve.", "HSE06": 0.01, "DD-r²SCAN": 0.05, "HISS": 0.02, "r²SCAN": 0.0}, {"member": "Be_C in 4H-SiC", "note": "It lies on the quasi-cubic site of C. Its own record has further notes. HSE06's, DD-r²SCAN's, HISS's and r²SCAN's rest on an extended curve."}, {"member": "Be_Si in 4H-SiC", "note": "It lies on the hexagonal site of Si. Its own record has further notes. HSE06's, DD-r²SCAN's, HISS's and r²SCAN's rest on an extended curve.", "HSE06": 0.0, "DD-r²SCAN": 0.03, "HISS": 0.0, "r²SCAN": 0.0}, {"member": "Be_C in diamond", "note": "Its own record has further notes. HSE06's and DD-r²SCAN's rest on an extended curve."}]}]}